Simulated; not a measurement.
{"formula": "Sr3RhAg", "space_group": "P2_1/c", "property": "plasma frequency and Fermi velocity", "method": {"name": "r²SCAN", "program": "The DFT code and BoltzTraP2 26.3.1", "known_error": "In our tests on 28 metals, its plasma frequencies missed the measured ones by 13% in the median and were mostly too high, most of all in the magnets Fe and FeSn, at 1.7 and 2.6 times the measured."}, "notes": ["BoltzTraP2 interpolated the bands from 1775 irreducible k-points. The sums over the Fermi surface are at 300 K, without spin–orbit coupling. The plasma frequency is Drude's, unscreened. All electrons are taken to have one mean free path λ, which isn't calculated. Correlations that make electrons heavier are left out."], "structure": {"cell": {"a": 9.774, "b": 7.886, "c": 9.091, "beta": 108.38}, "sites": [["Sr", "4e", 0.0435, 0.0251, 0.2147], ["Sr", "4e", 0.27, 0.655, 0.1086], ["Sr", "4e", 0.3343, 0.1875, 0.9961], ["Rh", "4e", 0.0605, 0.1525, 0.5315], ["Ag", "4e", 0.4154, 0.5312, 0.8399]], "relaxed_in": "r²SCAN", "starting_structure": "a calculated one from the Alexandria database"}, "values": {"plasma_frequency_eV": 1.77, "rms_fermi_velocity_1e5_m_per_s": 2.83, "resistivity_times_mean_free_path_1e-16_ohm_m2": 47.0, "lowest_plasma_frequency_eV": 1.7, "highest_plasma_frequency_eV": 1.83, "resistivity_times_mean_free_path_along_best_axis_1e-16_ohm_m2": 44.2, "resistivity_times_mean_free_path_along_worst_axis_1e-16_ohm_m2": 51.6}, "ground_state": {"method": "r²SCAN", "program": "dft", "energy_above_hull_meV_per_atom": 33, "magnetic_order": "none"}, "notes_on_the_results": {"notes": ["The plasma frequency is 1.83 eV along b, 1.78 at 12° from the normal to the bc plane and 1.70 at 12° from c, with a root mean square of 1.77. On their own k-mesh, these sums have 0.50 states per eV and atom at the Fermi level.", "The resistivity times λ is 44.2 × 10⁻¹⁶ Ω m² at 4° from the normal to the bc plane, 45.8 along b and 51.6 at 4° from c, with a harmonic mean of 47.0."]}, "run_times": {"this_property": ["r²SCAN single point with band energies, 10 runs (20 atoms, 72 k-points): from 31 s (bands at 39 k-points) to 3.7 min (bands at 887 k-points) on 16 vCPUs, summing to 19 min.", "BoltzTraP2, band interpolation and Boltzmann transport, 5 runs (20 atoms, 8 bands): from 2 s (39 irreducible k-points) to 13 s (1,775 irreducible k-points) on 4 vCPUs (AMD EPYC), summing to 22 s.", "Together these used 5.0 vCPU-hours."]}}